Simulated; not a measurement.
{"formula": "CoAs3", "space_group": "Im-3", "property": "relaxed structure and ground state", "method": {"name": "optB86b-vdW", "program": "VASP 6.6.1", "in_general": "The crystal is relaxed with density functional theory in VASP, a plane-wave PAW code, using optB86b-vdW, a nonlocal van der Waals functional, with spin. DFT starts from a learned potential's guess (PET-MAD or PET-OMat) where that lies near the starting structure, and from the starting structure too where the guess goes far. A few collinear magnetic orders are tried wherever a moment survives, and the relaxation keeps the starting symmetry unless such an order lowers it. All this is at 0 K, for perfectly ordered crystals, without zero-point energy, spin–orbit coupling or a Hubbard U. VASP gives the energies, forces and stresses, and our own optimiser moves the atoms and the cell, with the stress corrected for the finite cutoff."}, "values": {"volume_Å3_per_atom": 17.33, "density_g_per_cm3": 6.79, "formation_energy_eV_per_atom": -0.307, "band_gap_eV": 0.0, "magnetic_order": "none"}, "structure": {"cell": {"a": 8.216}, "sites": [["Co", "8c", 0.25, 0.25, 0.25], ["As", "24g", 0, 0.1517, 0.3409]], "relaxed_in": "optB86b-vdW", "starting_structure": "a measured one from the Crystallography Open Database", "before_relaxation": {"space_group": "Im-3", "cell": {"a": 8.195}, "sites": [["Co", "8c", 0.25, 0.25, 0.25], ["As", "24g", 0, 0.1503, 0.3431]]}}, "measured": ["Measured at an unlisted temperature: a = 8.195 Å (Mandel and Donohue, Acta Crystallographica B 27, 2288, 1971; COD 2106188). The relaxed volume is 0.8% larger. In the measured cell, the relaxed fractional coordinates put every atom within 0.03 Å of its measured place."], "notes_on_the_results": {"notes": ["Relaxed CoAs₃: space group Im-3, 16 atoms in the primitive cell, 17.33 Å³ per atom, 6.79 g/cm³", "Neighbours: Co has 6 As at 2.33 Å [CoAs₆ octahedron, angles 85 to 95°]. As has 2 Co at 2.33 Å and 2 As at 2.49 and 2.61 Å.", "Formation energy: −0.307 eV per atom, from ferromagnetic hcp Co (space group P6_3/mmc) and grey As (space group R-3m).", "Magnetism: no moments. No lower state came from starting with parallel spins.", "Band gap (optB86b-vdW): none, or under 0.05 eV, as the valence and conduction bands touch or nearly do. The density of states at the Fermi level, averaged over about 0.1 eV, is under 0.02 per eV per atom."]}, "run_times": {"this_calculation": ["VASP, optB86b-vdW single point, 5 runs (16 atoms): from 64 s (5×5×5 k-mesh, light settings) to 2.1 min (6×6×6 k-mesh) on 32 vCPUs (AMD EPYC), summing to 7.9 min.", "The learned potential PET-OMat, finite-difference Hessian to precondition DFT's relaxation (16 atoms): 10 s on 4 vCPUs (AMD EPYC).", "VASP, optB86b-vdW relaxation (16 atoms, 5×5×5 k-mesh, 3 steps): 4.5 min on 32 vCPUs (AMD EPYC).", "VASP, optB86b-vdW single point with band energies (16 atoms, 6×6×6 k-mesh, bands at 122 k-points): 8.0 min on 32 vCPUs (Intel Xeon).", "Together these used 11 vCPU-hours."]}}